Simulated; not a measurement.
{"formula": "Cm3P2S", "space_group": "Immm", "property": "electric field gradients and quadrupole couplings", "method": {"name": "r²SCAN", "program": "dft", "known_error": "In our tests on 74 crystals, none a known magnet or with a U, 83 quadrupole couplings lay typically 10% from the measured ones, but small ones can be far off, and in four salts with nearly degenerate d orbitals Fe's Mössbauer splittings were mostly 1.6 to 3 times too large."}, "notes": ["The gradients are for atoms at rest. Vzz is the tensor's principal value of largest size. A coupling is the size of eQVzz/h, for the isotope's tabulated quadrupole moment Q (Stone, IAEA, INDC(NDS)-0833, 2021). A site's number counts its element's sites in the structure's order.", "Spin–orbit coupling is left out, which can move the gradients at and beside Cm. In our tests it moved some heavy elements' by next to nothing, and Bi's in Bi₂Se₃ by over half.", "The gradients are those of the magnetic state, whose order, uneven filling of the orbitals or slight distortion can give a site a gradient or an asymmetry that the structure's symmetry forbids. Where it makes a site's atoms differ, the largest is given. An NQR line leaves out the hyperfine field of that order, which would split it.", "The remaining notes are on the crystal's structure and ground state.", "Nearly all the compounds of Cm from which the hull is built are copies of like elements' compounds, so a missing competing phase is likelier than usual.", "r²SCAN can choose the wrong magnetic order in a metal."], "caution": "Some of these results are doubtful; see the notes after them.", "structure": {"cell": {"a": 4.059, "b": 5.739, "c": 12.172}, "sites": [["Cm", "2a", 0, 0, 0], ["Cm", "4i", 0, 0, 0.3295], ["P", "4j", 0.5, 0, 0.166], ["S", "2d", 0.5, 0, 0.5]], "relaxed_in": "r²SCAN", "starting_structure": "a guess, made by putting other elements into another crystal's structure, with its cell estimated from like compounds, by learned potentials and a fit to DFT's volumes"}, "values": {"sites": {"Cm1": {"Vzz_1e21_V_per_m2": null}, "Cm2": {"Vzz_1e21_V_per_m2": null}, "P": {"Vzz_1e21_V_per_m2": 0.41, "asymmetry": 0.85}, "S": {"Vzz_1e21_V_per_m2": -0.54, "asymmetry": 0.99, "isotope": "33S", "quadrupole_coupling_size_MHz": 0.903, "highest_NQR_line_MHz": 0.52}}}, "ground_state": {"method": "r²SCAN", "program": "dft", "energy_above_hull_meV_per_atom": 0, "magnetic_order": "antiferromagnetic"}, "notes_on_the_results": {"notes": ["In 10²¹ V/m², Vzz comes out as +21.9 (asymmetry 0.06) at Cm1 and −12.5 (asymmetry 0.25) at Cm2. That isn't given as a value, since the f shell may be partly filled, and this calculation can't be relied on for which of its orbitals are filled.", "By Löwdin's projections, S's p orbital along the axis of Vzz holds 1.54 electrons, and the two across it 1.54 each on average. These counts move charge from anions to cations, so they compare only between sites with like neighbours, and to about 0.03 electron. In our tests an imbalance of under 0.2 electron followed the gradient poorly.", "At P, a coarser mesh of k-points may change the gradient by up to a quarter, or by 0.04 × 10²¹ V/m² where it is small.", "Where the asymmetry is near 1, Vzz's sign and axis say little.", "The remaining notes are on the crystal's structure and ground state.", "An estimate puts this formula's other structure higher. It rests on a stored DFT result in the DFT code's r²SCAN+rVV10, shifted by a fit to the scale of the DFT code's r²SCAN. Only the shift depends on a structure that a learned potential relaxed."]}, "run_times": {"this_property": ["r²SCAN single point with electric field gradients, 2 runs (12 atoms, spin-polarised): 51 s (288 k-points) and 82 s (735 k-points) on 16 vCPUs (Intel Xeon).", "r²SCAN single point (12 atoms, 288 k-points, spin-polarised): 60 s on 16 vCPUs (Intel Xeon).", "Together these used 51 vCPU-minutes."]}}